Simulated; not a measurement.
{"formula": "NdPdAs", "space_group": "P6_3/mmc", "property": "Seebeck coefficient against doping and temperature", "of": {"carriers": "electrons"}, "method": {"name": "Boltzmann equation at a constant relaxation time, on r²SCAN's bands with spin–orbit coupling", "program": "VASP 6.6.1 and BoltzTraP2 26.3.1", "known_error": "In our tests on six undoped semimetals at 300 K, it had the wrong sign in four, and missed the measured coefficients by 9 to 177 μV/K. In later tests with our DFT code on ScAs and WSi₂, whose bands overlap by over 1 eV, it had the right signs, and missed their small coefficients by up to 7 μV/K. Our only test on a doped crystal whose bands overlap by over 0.1 eV in r²SCAN was Cu₃SbSe₄, which is really a semiconductor, and there it missed measured coefficients by up to 340 μV/K."}, "notes": ["The bands are VASP's, with its own PAW files, since our DFT code can't give spin–orbit coupling with the PAW files that we made to hold 4f in the core. So their gap without the coupling can differ from the ground state's.", "Each mass is that of one parabolic band with as many electrons and the same conductivity or Seebeck coefficient. Those are of the electrons alone, and count the undoped crystal's own among them.", "The values without an axis are for grains of all orientations side by side.", "While one sign of carrier conducts, the coefficient depends on how the relaxation time changes with energy, and not on its length. The second set of values has scattering in proportion to the density of states, which in doped crystals missed measurements by more, nearly always falling short, and sometimes had the wrong sign. Among undoped semimetals it had the measured sign in CoSi, NbP, NbAs, TaAs and ScAs, but on r²SCAN's bands not in Fe₂VAl.", "Doping only moves the Fermi level in the static crystal's bands, which is crude at 10²¹ per cm³. Phonon drag and polarons are left out, and whether the crystal can be so doped or so heated isn't calculated.", "The remaining notes are on the crystal's structure and ground state.", "Nd is calculated as trivalent, with its 4f electrons held in the core, so their moment and levels are left out. Its PAW file is pslibrary's, regenerated with an added f projector that was set by agreement with VASP."], "caution": "Some of these results are doubtful; see the notes after them.", "structure": {"cell": {"a": 4.353, "c": 7.852}, "sites": [["Nd", "2a", 0, 0, 0], ["Pd", "2c", "1/3", "2/3", 0.25], ["As", "2d", "1/3", "2/3", 0.75]], "relaxed_in": "r²SCAN", "starting_structure": "a calculated one from the Materials Project"}, "values": {"net_doping_per_cm3": [1e+18, 1e+19, 1e+20, 1e+21], "seebeck_coefficient_microvolt_per_K": {"300 K": [-8, -8, -9, -19], "600 K": [-13, -13, -16, -34], "900 K": [-15, -15, -18, -39]}, "seebeck_coefficient_with_scattering_by_density_of_states_microvolt_per_K": {"300 K": [67, 67, 65, 41], "600 K": [104, 104, 105, 102], "900 K": [92, 92, 95, 109]}, "seebeck_coefficient_by_axis_microvolt_per_K": {"a": {"300 K": [-2, -2, -2, -6], "600 K": [0, 0, -2, -15], "900 K": [3, 3, 1, -16]}, "c": {"300 K": [-47, -47, -52, -69], "600 K": [-86, -87, -91, -110], "900 K": [-112, -112, -115, -131]}}, "conductivity_over_relaxation_time_1e18_per_ohm_m_s": {"300 K": [78, 78, 78, 86], "600 K": [82, 82, 83, 90], "900 K": [90, 90, 90, 96]}, "conductivity_over_relaxation_time_by_axis_1e18_per_ohm_m_s": {"a": {"300 K": [100, 100, 100, 100], "600 K": [110, 110, 110, 110], "900 K": [110, 110, 110, 110]}, "c": {"300 K": [31, 31, 32, 50], "600 K": [36, 37, 38, 55], "900 K": [41, 42, 43, 59]}}, "undoped_seebeck_coefficient_microvolt_per_K": {"300 K": -8, "600 K": -13, "900 K": -15}, "undoped_seebeck_coefficient_with_scattering_by_density_of_states_microvolt_per_K": {"300 K": 68, "600 K": 104, "900 K": 92}, "undoped_seebeck_coefficient_by_axis_microvolt_per_K": {"a": {"300 K": -2, "600 K": 0, "900 K": 3}, "c": {"300 K": -47, "600 K": -86, "900 K": -112}}, "undoped_conductivity_over_relaxation_time_1e18_per_ohm_m_s": {"300 K": 78, "600 K": 82, "900 K": 90}, "undoped_conductivity_over_relaxation_time_by_axis_1e18_per_ohm_m_s": {"a": {"300 K": 100, "600 K": 110, "900 K": 110}, "c": {"300 K": 31, "600 K": 36, "900 K": 41}}, "undoped_carriers_of_each_sign_per_cm3": {"300 K": 6.8e+20, "600 K": 7.6e+20, "900 K": 8.8e+20}, "fermi_level_above_the_conduction_band_bottom_eV": {"300 K": [0.11, 0.11, 0.11, 0.17], "600 K": [0.08, 0.08, 0.09, 0.15], "900 K": [0.05, 0.05, 0.05, 0.12]}, "conductivity_mass_in_electron_masses": {"300 K": [0.84, 0.84, 0.85, 1.0], "600 K": [0.96, 0.96, 0.97, 1.1], "900 K": [1.1, 1.1, 1.1, 1.1]}, "seebeck_mass_in_electron_masses": {"300 K": [2.5, 2.5, 2.5, 3.0], "600 K": [3.0, 3.0, 3.1, 3.5], "900 K": [3.4, 3.4, 3.5, 3.7]}, "highest_power_factor_over_relaxation_time_1e10_W_per_m_K2_s": {"300 K": 3.0, "600 K": 10, "900 K": 15}, "doping_at_that_power_factor_per_cm3": {"300 K": 1e+21, "600 K": 1e+21, "900 K": 1e+21}, "seebeck_coefficient_at_that_power_factor_microvolt_per_K": {"300 K": -19, "600 K": -34, "900 K": -39}, "overlap_of_these_bands_eV": 1.13}, "ground_state": {"method": "r²SCAN", "program": "our DFT code", "energy_above_hull_meV_per_atom": 0, "magnetic_order_without_4f_moments": "none"}, "notes_on_the_results": {"notes": ["The undoped crystal's own electrons and holes change the coefficient by 10 μV/K or more up to 10²¹ per cm³ at 300 K, up to 10²¹ at 600 K and up to 10²¹ at 900 K, and the second set's often at heavier doping and lower temperature too. Those values hang on the overlap, and on giving electrons and holes the same relaxation time. r²SCAN can close a real gap. In our DFT code and without spin–orbit coupling, HSE06 gives these bands no gap.", "The bands have an overlap of 1.13 eV, against an overlap of 1.15 eV without spin–orbit coupling. A narrow gap or an overlap can change much with the method, and these results with it. The 4f electrons of Nd are held in the core. That leaves out their moments, which would scatter the carriers, and their levels, which may lie in the gap and trap them.", "Within 0.3 eV of their bottom, the conduction bands have minima at M (3 valleys) and at a point near k = (0.07, 0.06, 0) (one valley, 0.29 eV higher). Here k is in the reciprocal axes of the conventional cell. Valleys with a barrier of under 15 meV between them count as one.", "BoltzTraP2 interpolated the bands from 716 k-points that symmetry leaves distinct, and misses further points in and around the overlap by about 5 meV.", "If the real crystal has a gap, even HSE06 may leave it too narrow or closed, since the structure was relaxed without one, which can move the bonds that set it.", "The undoped values hang on the overlap, and the coefficient above all on the assumption that electrons and holes have the same relaxation time. At 300, 600 and 900 K the two sets disagree even in its sign, so the bands alone don't settle it.", "The highest power factor is sought among the dopings of 10¹⁷ to 10²¹ per cm³ that give the coefficient the carriers' own sign, and leave the Fermi level within 0.5 eV of the overlap. At 300, 600 and 900 K it is still rising at one of those limits. At 300, 600 and 900 K its coefficient is under 100 μV/K in size, so the carriers' own conduction of heat would leave a poor thermoelectric."]}, "run_times": {"this_property": ["VASP, r²SCAN single point, 2 runs (6 atoms): 34 s (75 k-points, light settings) and 99 s (405 k-points) on 4 vCPUs (Intel Xeon).", "VASP, r²SCAN single point with band energies (6 atoms, 405 k-points, bands at 90 k-points): 4.2 min on 4 vCPUs (Intel Xeon).", "VASP, r²SCAN+SOC single point with band energies, 4 runs (6 atoms, 600 k-points): from 13 min (bands at 36 k-points) to 41 min (bands at 247 k-points) on 16 vCPUs (AMD EPYC), summing to 2.0 h.", "BoltzTraP2, band interpolation and Boltzmann transport (6 atoms, 22 bands, 716 irreducible k-points): 43 s on 4 vCPUs (AMD EPYC).", "BoltzTraP2, band interpolation and search for valleys (6 atoms, 22 bands, 716 irreducible k-points): 30 s on 4 vCPUs (AMD EPYC).", "Together these used 33 vCPU-hours."]}}